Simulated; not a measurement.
{"material": "amorphous Hf₂Y₂O₇ on AlGaAs₂", "family": "amorphous insulators on silicon, germanium and other cubic channels", "design": {"channel": "AlGaAs2", "host": "Hf", "guest": "Y", "share": 0.5, "nitrogen": 0}, "what": "one periodic stack of amorphous Hf₂Y₂O₇ and AlGaAs₂(001), with two interfaces", "formula": "Al24Ga24Hf22Y22As40O89", "method": "A stack is periodic, with two abrupt interfaces on AlGaAs₂(001), and has no native oxide, interlayer, hydrogen or fixed charge. Both of the channel's faces end in Al and Ga. The insulator has just enough extra anions to take the electrons of the faces' cut bonds. The channel is an unstrained, ordered cell of eight atoms, and not a random alloy. The insulator was melted and quenched between the faces by the learned potential PET-MAD, with every mass set to 25 u, under restraints that keep the channel whole, its back bonds free of anions, the anions apart and the film unpolarised. Then r²SCAN relaxed it for up to about eight steps at one k-point, with the channel's inner planes held, and lined up the two sides by the potentials at their atoms. The insulator's edges are medians over 6 cells of the glass alone, which PET-MAD quenched and r²SCAN relaxed. They are from PBE0 with 1/ε∞ of exact exchange, in one snapshot of PET-MAD's zero-point and 300 K vibrations. The channel's edges are HSE06's at r²SCAN's lattice, with the valence edge raised as spin–orbit coupling raises r²SCAN's. The code is our DFT code, but for the channel's lattice and spin–orbit shift and the glass's ε∞, which are VASP's.", "check_against_measurements": {"summary": "This method failed its check, against internal photoemission from one group on 12 channels and photoemission from seven groups on silicon. Between channels, a change in the insulator's conduction edge over the channel's valence edge was 0.68 eV off (root mean square), where 0.5 was allowed and predicting no change gives 0.70. A change of insulator was 0.69 eV off for electrons, against 0.64, and 0.87 for holes, against 0.92. Without silica, both were about twice as far off as predicting no change. Against internal photoemission, the conduction edges of insulators other than silica lay 0.5 eV too low on silicon, on average, and 0.5 eV too high on germanium. Barriers for holes were 0.7 eV too high on average, and Al₂O₃'s and HfO₂'s on silicon 0.9 to 2.3 eV too high. Nine of the alloy channels weren't compared, SiGe among them. The channel's gap, which the barrier for electrons subtracts, is unchecked, as are the density, the permittivity and the bonds.", "properties": {}}, "caveats": ["The potential feels no long-range field, and it sets where the ions near the interface end up, and so the interface's dipole. Melting eight pairs again in r²SCAN moved their mean barriers by up to 0.7 eV, and the standard errors leave that out.", "A stack has a gap if r²SCAN gives it over 0.3 eV at its one k-point. The others are averaged in, and the mean is unsound if they are the majority.", "By our own rule, a cell is partly crystallised if its cations' strongest Bragg peak is over half a perfect crystal's. Glassy ones have 0.15 to 0.4 of it, and some lie between.", "The hybrid's gaps of these glasses can miss those of real films by about 2 eV either way. Silica's is 9.9 eV against a measured 8.9 (Afanas'ev and Stesmans, 2000)."], "this_stack": {"electron_barrier_ev": 1.486, "hole_barrier_ev": 2.963, "r2scan_gap_at_one_k_point_ev": 1.778}, "mean_of_all_stacks": {"electron_barrier_ev": 1.375, "hole_barrier_ev": 3.074, "percent_with_a_gap": 100.0}, "partly_crystallised": false, "strongest_bragg_peak_of_the_cations": 0.36, "mean_atom_of_the_channel_faces": {"bonds_to_insulator_anions": 1.938, "bonds_to_insulator_cations": 0.0, "bonds_along_the_face": 0.0, "share_with_under_four_bonds": 0.125}, "largest_force_left_ev_angstrom": 0.092, "quench_ps": 13.8, "structure_from_learned_potential": {"lattice_angstrom": [[11.347, 0.0, 0.0], [0.0, 11.347, 0.0], [0.0, 0.0, 31.376]], "sites_fractional": [["Al", 0.0064, 0.9978, 0.4647], ["Ga", 0.2704, 0.2718, 0.4565], ["Al", 0.9765, 0.4714, 0.4588], ["Ga", 0.2579, 0.7563, 0.4387], ["Al", 0.4783, 0.9796, 0.4481], ["Ga", 0.7781, 0.2622, 0.445], ["Al", 0.4738, 0.4739, 0.4673], ["Ga", 0.8163, 0.7918, 0.4416], ["As", 0.1274, 0.3792, 0.4115], ["As", 0.3736, 0.1304, 0.4073], ["As", 0.114, 0.8779, 0.4028], ["As", 0.383, 0.6066, 0.4088], ["As", 0.6212, 0.3808, 0.4128], ["As", 0.8936, 0.1177, 0.4068], ["As", 0.6387, 0.879, 0.4092], ["As", 0.8839, 0.6146, 0.4067], ["Al", 0.0074, 0.2513, 0.3627], ["Ga", 0.2471, 0.0003, 0.3618], ["Al", 0.0014, 0.7477, 0.3598], ["Ga", 0.2502, 0.4996, 0.3623], ["Al", 0.5029, 0.254, 0.3636], ["Ga", 0.7573, 0.0071, 0.3614], ["Al", 0.5037, 0.745, 0.3642], ["Ga", 0.7435, 0.4999, 0.363], ["As", 0.1246, 0.125, 0.3164], ["As", 0.3754, 0.375, 0.3164], ["As", 0.1246, 0.625, 0.3164], ["As", 0.3754, 0.875, 0.3164], ["As", 0.6246, 0.125, 0.3164], ["As", 0.8754, 0.375, 0.3164], ["As", 0.6246, 0.625, 0.3164], ["As", 0.8754, 0.875, 0.3164], ["Al", 0.0, 0.0, 0.2712], ["Ga", 0.25, 0.25, 0.2712], ["Al", 0.0, 0.5, 0.2712], ["Ga", 0.25, 0.75, 0.2712], ["Al", 0.5, 0.0, 0.2712], ["Ga", 0.75, 0.25, 0.2712], ["Al", 0.5, 0.5, 0.2712], ["Ga", 0.75, 0.75, 0.2712], ["As", 0.1246, 0.375, 0.226], ["As", 0.3754, 0.125, 0.226], ["As", 0.1246, 0.875, 0.226], ["As", 0.3754, 0.625, 0.226], ["As", 0.6246, 0.375, 0.226], ["As", 0.8754, 0.125, 0.226], ["As", 0.6246, 0.875, 0.226], ["As", 0.8754, 0.625, 0.226], ["Al", 0.0, 0.25, 0.1808], ["Ga", 0.25, 0.0, 0.1808], ["Al", 0.0, 0.75, 0.1808], ["Ga", 0.25, 0.5, 0.1808], ["Al", 0.5, 0.25, 0.1808], ["Ga", 0.75, 0.0, 0.1808], ["Al", 0.5, 0.75, 0.1808], ["Ga", 0.75, 0.5, 0.1808], ["As", 0.1246, 0.125, 0.1356], ["As", 0.3754, 0.375, 0.1356], ["As", 0.1246, 0.625, 0.1356], ["As", 0.3754, 0.875, 0.1356], ["As", 0.6246, 0.125, 0.1356], ["As", 0.8754, 0.375, 0.1356], ["As", 0.6246, 0.625, 0.1356], ["As", 0.8754, 0.875, 0.1356], ["Al", 0.9963, 0.0069, 0.0911], ["Ga", 0.2527, 0.2435, 0.0865], ["Al", 0.003, 0.5025, 0.0895], ["Ga", 0.2451, 0.7483, 0.091], ["Al", 0.5006, 0.0006, 0.0888], ["Ga", 0.7564, 0.2407, 0.0905], ["Al", 0.4956, 0.5064, 0.0917], ["Ga", 0.743, 0.7495, 0.0897], ["As", 0.1249, 0.3773, 0.0422], ["As", 0.3834, 0.1184, 0.0378], ["As", 0.1096, 0.8705, 0.0508], ["As", 0.3694, 0.6243, 0.0457], ["As", 0.6214, 0.3732, 0.0505], ["As", 0.8817, 0.1272, 0.0403], ["As", 0.6086, 0.8628, 0.0436], ["As", 0.8776, 0.6332, 0.0434], ["Al", 0.9879, 0.285, 0.9922], ["Ga", 0.2499, 0.9616, 0.0039], ["Al", 0.9687, 0.7906, 0.9964], ["Ga", 0.2711, 0.4838, 0.998], ["Al", 0.4954, 0.2829, 0.9976], ["Ga", 0.7554, 0.9747, 0.0059], ["Al", 0.453, 0.7588, 0.993], ["Ga", 0.7805, 0.4643, 0.0142], ["O", 0.8762, 0.6992, 0.5616], ["O", 0.1018, 0.6152, 0.5759], ["Y", 0.6144, 0.6557, 0.6953], ["Hf", 0.8471, 0.8466, 0.7027], ["O", 0.2312, 0.5394, 0.9438], ["O", 0.184, 0.4273, 0.6567], ["O", 0.7383, 0.1805, 0.4943], ["O", 0.9365, 0.4478, 0.7503], ["Y", 0.4199, 0.7223, 0.7765], ["O", 0.3996, 0.8162, 0.5579], ["O", 0.6163, 0.987, 0.7839], ["O", 0.1677, 0.9203, 0.7232], ["Hf", 0.8506, 0.6029, 0.7627], ["O", 0.0448, 0.1545, 0.8562], ["Y", 0.5634, 0.3635, 0.7177], ["O", 0.5019, 0.5684, 0.5079], ["O", 0.9664, 0.4924, 0.6356], ["O", 0.2603, 0.3626, 0.8806], ["O", 0.7727, 0.3894, 0.5568], ["O", 0.5239, 0.5153, 0.8691], ["O", 0.1252, 0.1273, 0.7716], ["O", 0.1327, 0.8636, 0.8945], ["O", 0.4844, 0.0134, 0.5019], ["O", 0.5174, 0.7661, 0.6317], ["O", 0.8477, 0.3408, 0.8706], ["Y", 0.8639, 0.4099, 0.6853], ["O", 0.4786, 0.2242, 0.8739], ["Hf", 0.8695, 0.2374, 0.5368], ["O", 0.3267, 0.8375, 0.974], ["O", 0.2472, 0.0853, 0.8855], ["O", 0.77, 0.7336, 0.6603], ["Hf", 0.2677, 0.0168, 0.7654], ["O", 0.6176, 0.167, 0.7146], ["O", 0.5228, 0.6882, 0.9529], ["O", 0.3715, 0.871, 0.455], ["O", 0.4943, 0.5041, 0.6721], ["O", 0.9726, 0.1047, 0.5086], ["O", 0.691, 0.0922, 0.8788], ["Y", 0.0821, 0.2707, 0.6284], ["Hf", 0.9827, 0.0484, 0.8114], ["O", 0.8894, 0.7105, 0.8137], ["Hf", 0.4797, 0.9162, 0.6028], ["O", 0.2951, 0.2558, 0.61], ["O", 0.7389, 0.7456, 0.7465], ["Hf", 0.2875, 0.9189, 0.8627], ["O", 0.404, 0.2866, 0.6843], ["Y", 0.9317, 0.5107, 0.5621], ["O", 0.2815, 0.6792, 0.7283], ["Y", 0.3467, 0.7565, 0.6699], ["O", 0.9074, 0.0932, 0.9249], ["Hf", 0.5701, 0.9953, 0.7243], ["O", 0.6862, 0.337, 0.6478], ["O", 0.1293, 0.9381, 0.8172], ["Y", 0.725, 0.1384, 0.6511], ["O", 0.1505, 0.0419, 0.97], ["Hf", 0.5992, 0.5092, 0.8121], ["O", 0.0062, 0.3195, 0.5657], ["O", 0.387, 0.3788, 0.9789], ["Y", 0.6352, 0.0814, 0.537], ["Hf", 0.3709, 0.2549, 0.5505], ["O", 0.2206, 0.7529, 0.497], ["O", 0.4962, 0.8097, 0.7198], ["Y", 0.044, 0.7497, 0.5259], ["O", 0.8971, 0.1923, 0.7849], ["Hf", 0.7925, 0.9573, 0.9096], ["Y", 0.5507, 0.1634, 0.8156], ["Y", 0.7767, 0.2414, 0.9196], ["O", 0.4329, 0.4216, 0.5836], ["Hf", 0.1245, 0.5881, 0.635], ["O", 0.7281, 0.5111, 0.7179], ["O", 0.546, 0.2407, 0.5601], ["Y", 0.0971, 0.4422, 0.8957], ["Hf", 0.3528, 0.1271, 0.6614], ["O", 0.1426, 0.7477, 0.662], ["Hf", 0.9083, 0.3524, 0.8108], ["O", 0.3925, 0.0437, 0.7177], ["O", 0.0672, 0.719, 0.966], ["O", 0.9217, 0.8657, 0.4779], ["O", 0.0621, 0.2758, 0.9424], ["O", 0.1585, 0.9976, 0.4853], ["O", 0.4554, 0.934, 0.884], ["Hf", 0.1967, 0.712, 0.926], ["O", 0.9596, 0.7007, 0.7208], ["O", 0.9179, 0.2249, 0.6732], ["Y", 0.4314, 0.3856, 0.9073], ["O", 0.3249, 0.7431, 0.8781], ["O", 0.8897, 0.3533, 0.4777], ["Hf", 0.6271, 0.3933, 0.5902], ["O", 0.5157, 0.0729, 0.6351], ["O", 0.6802, 0.0231, 0.9562], ["O", 0.9143, 0.952, 0.756], ["O", 0.5775, 0.3394, 0.7898], ["O", 0.8563, 0.3622, 0.9774], ["O", 0.775, 0.4963, 0.8084], ["Y", 0.7228, 0.7439, 0.5949], ["Hf", 0.3578, 0.4225, 0.6436], ["Y", 0.5231, 0.0823, 0.9182], ["O", 0.361, 0.1418, 0.7982], ["O", 0.5821, 0.7026, 0.8189], ["O", 0.3949, 0.3497, 0.4874], ["O", 0.6268, 0.5714, 0.5912], ["Hf", 0.0385, 0.7761, 0.8426], ["O", 0.0837, 0.6375, 0.8815], ["Hf", 0.1316, 0.0958, 0.5397], ["O", 0.1457, 0.9059, 0.5601], ["Y", 0.2165, 0.2309, 0.8338], ["O", 0.6405, 0.9157, 0.5759], ["O", 0.7785, 0.15, 0.5822], ["Y", 0.5222, 0.7361, 0.8883], ["Y", 0.1253, 0.9411, 0.6311], ["O", 0.2172, 0.2386, 0.5131], ["O", 0.5768, 0.2604, 0.9508], ["O", 0.1282, 0.7123, 0.7949], ["O", 0.8595, 0.8771, 0.9713], ["Y", 0.7336, 0.8368, 0.8131], ["O", 0.7121, 0.9625, 0.6878], ["O", 0.9594, 0.9467, 0.6688], ["Y", 0.4442, 0.6218, 0.5681], ["O", 0.8991, 0.9278, 0.8513], ["O", 0.3476, 0.8917, 0.8004], ["O", 0.6977, 0.8305, 0.8831], ["Hf", 0.0871, 0.1093, 0.9189], ["O", 0.5141, 0.5546, 0.7581], ["Y", 0.0098, 0.0915, 0.7144], ["Hf", 0.1249, 0.7552, 0.7347], ["O", 0.0695, 0.3826, 0.8295], ["O", 0.0652, 0.1013, 0.5974], ["O", 0.3104, 0.6007, 0.6263], ["O", 0.1735, 0.1231, 0.672], ["O", 0.324, 0.9366, 0.6397], ["O", 0.005, 0.5671, 0.4996], ["Hf", 0.3055, 0.9082, 0.5152], ["O", 0.3204, 0.0722, 0.555]]}, "structure_after_r2scan": {"lattice_angstrom": [[11.347, 0.0, 0.0], [0.0, 11.347, 0.0], [0.0, 0.0, 31.376]], "sites_fractional": [["Al", 0.0086, 0.0029, 0.4642], ["Ga", 0.2711, 0.274, 0.4566], ["Al", 0.9772, 0.4779, 0.458], ["Ga", 0.2582, 0.7581, 0.4391], ["Al", 0.4809, 0.9808, 0.4464], ["Ga", 0.7797, 0.2666, 0.4445], ["Al", 0.4746, 0.4781, 0.4669], ["Ga", 0.8177, 0.7942, 0.4425], ["As", 0.128, 0.3805, 0.4117], ["As", 0.3734, 0.1327, 0.4074], ["As", 0.1143, 0.8794, 0.4032], ["As", 0.3824, 0.6087, 0.409], ["As", 0.6219, 0.3822, 0.4129], ["As", 0.8935, 0.1204, 0.4071], ["As", 0.6411, 0.8791, 0.4087], ["As", 0.8819, 0.6179, 0.4063], ["Al", 0.0082, 0.2526, 0.3627], ["Ga", 0.2481, 0.0015, 0.3619], ["Al", 0.0016, 0.7488, 0.3598], ["Ga", 0.2505, 0.4998, 0.3623], ["Al", 0.5037, 0.255, 0.3635], ["Ga", 0.7588, 0.0081, 0.3612], ["Al", 0.504, 0.7458, 0.3642], ["Ga", 0.7435, 0.5004, 0.3627], ["As", 0.1246, 0.125, 0.3164], ["As", 0.3754, 0.375, 0.3164], ["As", 0.1246, 0.625, 0.3164], ["As", 0.3754, 0.875, 0.3164], ["As", 0.6246, 0.125, 0.3164], ["As", 0.8754, 0.375, 0.3164], ["As", 0.6246, 0.625, 0.3164], ["As", 0.8754, 0.875, 0.3164], ["Al", 0.0, 0.0, 0.2712], ["Ga", 0.25, 0.25, 0.2712], ["Al", 0.0, 0.5, 0.2712], ["Ga", 0.25, 0.75, 0.2712], ["Al", 0.5, 0.0, 0.2712], ["Ga", 0.75, 0.25, 0.2712], ["Al", 0.5, 0.5, 0.2712], ["Ga", 0.75, 0.75, 0.2712], ["As", 0.1246, 0.375, 0.226], ["As", 0.3754, 0.125, 0.226], ["As", 0.1246, 0.875, 0.226], ["As", 0.3754, 0.625, 0.226], ["As", 0.6246, 0.375, 0.226], ["As", 0.8754, 0.125, 0.226], ["As", 0.6246, 0.875, 0.226], ["As", 0.8754, 0.625, 0.226], ["Al", 0.0, 0.25, 0.1808], ["Ga", 0.25, 0.0, 0.1808], ["Al", 0.0, 0.75, 0.1808], ["Ga", 0.25, 0.5, 0.1808], ["Al", 0.5, 0.25, 0.1808], ["Ga", 0.75, 0.0, 0.1808], ["Al", 0.5, 0.75, 0.1808], ["Ga", 0.75, 0.5, 0.1808], ["As", 0.1246, 0.125, 0.1356], ["As", 0.3754, 0.375, 0.1356], ["As", 0.1246, 0.625, 0.1356], ["As", 0.3754, 0.875, 0.1356], ["As", 0.6246, 0.125, 0.1356], ["As", 0.8754, 0.375, 0.1356], ["As", 0.6246, 0.625, 0.1356], ["As", 0.8754, 0.875, 0.1356], ["Al", 0.9957, 0.0081, 0.0906], ["Ga", 0.251, 0.2454, 0.0866], ["Al", 0.0022, 0.503, 0.0891], ["Ga", 0.2439, 0.7496, 0.0914], ["Al", 0.5002, 0.0011, 0.0887], ["Ga", 0.7562, 0.2421, 0.0905], ["Al", 0.496, 0.5066, 0.0916], ["Ga", 0.7421, 0.7499, 0.0898], ["As", 0.1233, 0.3785, 0.0413], ["As", 0.3821, 0.1204, 0.0379], ["As", 0.1076, 0.8698, 0.0501], ["As", 0.3687, 0.6263, 0.0461], ["As", 0.6215, 0.3741, 0.0502], ["As", 0.8811, 0.1309, 0.0394], ["As", 0.6073, 0.8631, 0.0431], ["As", 0.876, 0.634, 0.0431], ["Al", 0.986, 0.2883, 0.9906], ["Ga", 0.2466, 0.9654, 0.0042], ["Al", 0.9645, 0.7911, 0.9959], ["Ga", 0.2709, 0.4873, 0.9983], ["Al", 0.4939, 0.286, 0.9979], ["Ga", 0.7535, 0.9788, 0.006], ["Al", 0.4502, 0.7601, 0.9932], ["Ga", 0.778, 0.467, 0.0126], ["O", 0.8756, 0.7094, 0.561], ["O", 0.1006, 0.6224, 0.5752], ["Y", 0.6137, 0.6695, 0.6945], ["Hf", 0.8463, 0.8581, 0.7032], ["O", 0.2341, 0.5478, 0.9442], ["O", 0.1816, 0.4362, 0.6556], ["O", 0.7396, 0.1861, 0.4939], ["O", 0.9304, 0.4544, 0.7491], ["Y", 0.4162, 0.7259, 0.7768], ["O", 0.4015, 0.8236, 0.5579], ["O", 0.6179, 0.9982, 0.7842], ["O", 0.172, 0.9255, 0.7229], ["Hf", 0.8486, 0.6118, 0.762], ["O", 0.0432, 0.1598, 0.856], ["Y", 0.5577, 0.3784, 0.7194], ["O", 0.5032, 0.5695, 0.5086], ["O", 0.963, 0.5038, 0.6348], ["O", 0.263, 0.3753, 0.8772], ["O", 0.7719, 0.3974, 0.5549], ["O", 0.5234, 0.5239, 0.8703], ["O", 0.129, 0.1327, 0.7722], ["O", 0.1328, 0.8722, 0.8952], ["O", 0.4874, 0.012, 0.5004], ["O", 0.5162, 0.7769, 0.6318], ["O", 0.8056, 0.3212, 0.8614], ["Y", 0.858, 0.4207, 0.6835], ["O", 0.4747, 0.2297, 0.8755], ["Hf", 0.8709, 0.2442, 0.5361], ["O", 0.3209, 0.8364, 0.9738], ["O", 0.2449, 0.0921, 0.885], ["O", 0.7685, 0.7463, 0.6599], ["Hf", 0.2709, 0.0237, 0.7653], ["O", 0.6151, 0.179, 0.714], ["O", 0.5192, 0.6901, 0.9528], ["O", 0.3718, 0.8746, 0.453], ["O", 0.4876, 0.5196, 0.6736], ["O", 0.9755, 0.1096, 0.5084], ["O", 0.6821, 0.091, 0.8792], ["Y", 0.0798, 0.2789, 0.6282], ["Hf", 0.9835, 0.0536, 0.8115], ["O", 0.8894, 0.719, 0.8132], ["Hf", 0.4768, 0.9271, 0.6028], ["O", 0.2944, 0.2631, 0.6102], ["O", 0.7376, 0.7551, 0.7464], ["Hf", 0.2868, 0.9247, 0.8626], ["O", 0.4008, 0.2984, 0.685], ["Y", 0.9296, 0.5196, 0.5611], ["O", 0.2792, 0.6834, 0.7276], ["Y", 0.3456, 0.7645, 0.67], ["O", 0.9036, 0.0974, 0.9244], ["Hf", 0.5702, 0.0086, 0.725], ["O", 0.6826, 0.3479, 0.6454], ["O", 0.1276, 0.9433, 0.8175], ["Y", 0.721, 0.149, 0.6503], ["O", 0.1503, 0.0482, 0.9697], ["Hf", 0.5979, 0.516, 0.8134], ["O", 0.004, 0.3299, 0.5657], ["O", 0.3845, 0.3804, 0.9788], ["Y", 0.634, 0.0897, 0.5364], ["Hf", 0.3697, 0.2632, 0.5506], ["O", 0.2257, 0.7567, 0.4977], ["O", 0.4927, 0.8174, 0.7205], ["Y", 0.0463, 0.7566, 0.526], ["O", 0.9043, 0.1973, 0.7802], ["Hf", 0.789, 0.9603, 0.9101], ["Y", 0.5574, 0.1719, 0.8187], ["Y", 0.7677, 0.2421, 0.9195], ["O", 0.4318, 0.4296, 0.584], ["Hf", 0.1221, 0.5972, 0.6342], ["O", 0.7235, 0.5215, 0.7173], ["O", 0.5452, 0.251, 0.5576], ["Y", 0.1038, 0.4535, 0.8963], ["Hf", 0.3515, 0.139, 0.6615], ["O", 0.1406, 0.7567, 0.6614], ["Hf", 0.8978, 0.356, 0.809], ["O", 0.3927, 0.0551, 0.7176], ["O", 0.0627, 0.7225, 0.9646], ["O", 0.9235, 0.8709, 0.4775], ["O", 0.0609, 0.2812, 0.9407], ["O", 0.1605, 0.0003, 0.4848], ["O", 0.4528, 0.9385, 0.885], ["Hf", 0.1985, 0.7224, 0.9274], ["O", 0.9584, 0.7089, 0.7204], ["O", 0.9149, 0.2364, 0.6723], ["Y", 0.431, 0.3929, 0.9078], ["O", 0.3234, 0.7494, 0.8777], ["O", 0.8914, 0.3586, 0.4766], ["Hf", 0.6262, 0.4026, 0.5878], ["O", 0.5135, 0.0862, 0.6342], ["O", 0.6777, 0.0287, 0.9565], ["O", 0.914, 0.9586, 0.7561], ["O", 0.5797, 0.3468, 0.7906], ["O", 0.8542, 0.3651, 0.9755], ["O", 0.7735, 0.5085, 0.8083], ["Y", 0.7224, 0.755, 0.5943], ["Hf", 0.3561, 0.4331, 0.6438], ["Y", 0.5174, 0.0863, 0.9195], ["O", 0.3634, 0.1455, 0.7998], ["O", 0.5803, 0.7093, 0.8185], ["O", 0.3942, 0.3547, 0.4867], ["O", 0.6266, 0.581, 0.5908], ["Hf", 0.0384, 0.7808, 0.8425], ["O", 0.0862, 0.6457, 0.8813], ["Hf", 0.1337, 0.0964, 0.54], ["O", 0.1468, 0.9139, 0.5607], ["Y", 0.2174, 0.235, 0.8341], ["O", 0.6392, 0.9269, 0.5767], ["O", 0.7778, 0.1584, 0.5814], ["Y", 0.5212, 0.74, 0.8885], ["Y", 0.124, 0.9519, 0.6328], ["O", 0.2174, 0.2423, 0.5132], ["O", 0.5758, 0.2644, 0.9511], ["O", 0.1285, 0.7196, 0.7946], ["O", 0.8562, 0.88, 0.9712], ["Y", 0.7313, 0.8445, 0.8134], ["O", 0.7108, 0.9738, 0.6883], ["O", 0.9583, 0.959, 0.6699], ["Y", 0.4434, 0.6304, 0.5677], ["O", 0.8969, 0.9349, 0.8515], ["O", 0.3467, 0.8967, 0.8004], ["O", 0.6973, 0.832, 0.8833], ["Hf", 0.084, 0.1122, 0.9185], ["O", 0.5082, 0.5568, 0.7599], ["Y", 0.0058, 0.1071, 0.716], ["Hf", 0.1244, 0.7622, 0.7342], ["O", 0.0507, 0.3895, 0.8335], ["O", 0.0654, 0.1095, 0.5971], ["O", 0.308, 0.6101, 0.6253], ["O", 0.1717, 0.1335, 0.6726], ["O", 0.3232, 0.9466, 0.6402], ["O", 0.0037, 0.5748, 0.4988], ["Hf", 0.311, 0.9138, 0.5136], ["O", 0.3267, 0.0782, 0.5545]]}, "definitions": "The barrier for holes is the channel's valence edge less the insulator's, and that for electrons is the insulator's conduction edge less the channel's. By our own rule, the glass's valence edge passes over one filled level for every 20 anions, which in oxides usually puts it 0.2 to 0.7 eV under the highest, and with nitrogen can put it further. Its conduction edge passes over up to as many empty levels that are spread over fewer than ten atoms.", "run_times": ["r²SCAN and HSE06 on the channel's crystal in our DFT code (8 atoms): 41 s on 16 vCPUs (AMD EPYC).", "melt, quench and vibrations of the glass with PET-MAD, 6 runs (99 atoms): 831 to 927 s each on 4 vCPUs (Intel Xeon).", "r²SCAN relaxation of the glass in our DFT code, 6 runs (99 atoms): 112 to 301 s each on 16 vCPUs (AMD EPYC, Intel Xeon).", "levels of the glass in our DFT code, once with HSE06 and twice with dielectric-dependent PBE0, 6 runs (99 atoms): 342 to 863 s each on 16 vCPUs (AMD EPYC, Intel Xeon).", "melt and quench of the insulator on the channel with PET-MAD, 10 runs (221 atoms): 509 to 1,743 s each on 16 vCPUs (AMD EPYC, Intel Xeon).", "r²SCAN relaxation of the stack in our DFT code, 10 runs (221 atoms): 185 to 621 s each on 16 vCPUs (AMD EPYC, Intel Xeon)."]}